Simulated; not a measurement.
{"material": "MoRh₃ on AlGaN₂(10-10)", "family": "contacts to nitride semiconductors", "design": {"semiconductor": "AlGaN2", "face": "(10-10)", "contact": "MoRh3"}, "name": "MoRh₃ on AlGaN₂(10-10)", "semiconductor": "AlGaN2", "semiconductor_face": "(10-10)", "contact": "MoRh3", "contact_structure": "relaxed from COD 1523677", "contact_space_group": "P6_3/mmc", "spin": "none, so any magnetic order is left out", "terminating_element": null, "segregated_element": null, "method": "Periodic cells of alternating semiconductor and contact, each with two interfaces and its own orientation of the contact, which takes the strain. The learned potential PET-MAD chose each cell's endings and arrangement. Our DFT code then relaxed all but the semiconductor's middle in r²SCAN (PAW, 480 eV). A barrier joins r²SCAN's Fermi level to the bulk's HSE06 band edges through the electrostatic potential in that middle, with spin–orbit coupling in the valence edge. It is the named face's, and the interface energy is the mean of that face's and the opposite one's. The interface energy is against the bulk semiconductor and the strained contact, whose strain energy is the learned potential's, at the chemical potentials given, which are in the middle of any range that is left free, and against the pure element for any added atoms. That with no reservoir has each cell at the potentials that favour it least, of those that the two crystals allow with the difference between the two mixed elements held as given. A relaxation has settled once its forces are under 0.12 eV/Å and the next step promises under 0.03 eV, or once they are under 0.35 eV/Å and two steps have gained under 0.03 eV.", "check_against_measurements": {"summary": "This method failed its comparison with measurements on such contacts. Against published electron barriers of 13 contacts on GaN and AlN, it was 1.16 eV off (root mean square), though studies of n-type and p-type layers differ by more than that among themselves. Within one study, the difference between two contacts was 1.00 eV off, which is worse than the 0.42 eV of predicting none. AlGaN₂, BN, most compounds and interface energies are unchecked. That comparison came before the search was made to favour stoichiometric faces, and a rerun of most of its cases was still worse than predicting none. The calculated gaps of GaN and AlN are 3.15 and 5.61 eV, against a measured 3.43 (Liu et al., MRS Proceedings) and 6.02 (Physical Review B 82, 075208, 2010). So these values are this method's, and aren't known to be a real contact's.", "properties": {}}, "notes": ["this face is nonpolar, but the ordered crystal's two sides differ, so the barrier is one side's, and is rough, as the potential's slope in the semiconductor's middle is followed in a straight line to the face", "every interface is clean and at 0 K; the search lets the outer 3 to 4 Å of each crystal mix, which for a reactive metal can take up most or all of the contact, as that may be only 11 Å thick", "the search is short and can miss the lowest arrangement, and the barriers have no image lowering or band bending", "the k-mesh is shifted to leave out the zone's centre, so states at a band's very edge aren't sampled; a negative barrier means that the Fermi level lies in the band, and its size is rough", "VASP supplied the band edges' small steps from the k-mesh to the true extrema, and the spin–orbit shift", "the two mixed elements' chemical potentials differ as the energies of formation of AlN and GaN do, or as nearly as the contact allows", "in choosing the cells, any more or less N than a stoichiometric face has was priced at whichever end of the semiconductor's range of chemical potentials favours it least", "AlGaN₂ is an ordered crystal, which stands for the alloy with equal parts"], "electron_barrier_eV": 2.2, "hole_barrier_eV": 1.99, "hse06_band_gap_eV": 4.18, "interface_energy_J_per_m2": 2.06, "interface_energy_with_no_reservoir_J_per_m2": 2.12, "values_are": "means over the cells", "cells_without_a_result": 0, "barrier_standard_error_eV": 0.19, "barrier_standard_error_is": "from the 0.27 eV by which such a contact's cells usually scatter", "chemical_potentials_against_the_elements_eV": {"Al": -2.6, "Ga": -0.65, "N": -0.65, "Mo": -0.52, "Rh": -0.17}, "cells": [{"contact_face": "(0001)", "contact_strains_percent": [-0.2, -6.7], "area_angstrom2": 48.1, "formula": "Al24Ga27Mo12N51Rh35", "electron_barrier_eV": 2.26, "hole_barrier_eV": 1.93, "interface_energy_J_per_m2": 2.18, "rough_electron_barrier_at_the_opposite_face_eV": 1.53, "k_mesh": [6, 4, 1], "largest_force_eV_per_angstrom": 0.067, "relaxation_settled": true, "thickest_mixed_layer_angstrom": 0.0, "contact_atoms": 47, "contact_atoms_over_3.6_angstrom_from_the_semiconductors": 32, "structure_from_the_learned_potential": {"lattice_angstrom": [[0.0, 5.098, 0.0], [-9.436, 0.0, 0.0], [-1.832, 1.483, 37.061]], "species": ["Mo", "Rh", "Mo", "Rh", "Rh", "Rh", "Rh", "Rh", "Rh", "Rh", "Rh", "Rh", "Mo", "Mo", "Rh", "Ga", "N", "Ga", "N", "Ga", "N", "N", "Al", "N", "Al", "Al", "N", "N", "Ga", "Ga", "N", "N", "Ga", "Al", "N", "Al", "N", "Al", "N", "Ga", "N", "Ga", "N", "Ga", "N", "Al", "N", "Al", "N", "Al", "N", "Ga", "N", "Ga", "N", "Ga", "N", "Al", "N", "Al", "N", "Al", "N", "Ga", "N", "Ga", "N", "Ga", "N", "Al", "N", "Al", "N", "Al", "N", "Ga", "N", "Ga", "N", "Ga", "N", "Al", "N", "Al", "N", "Al", "N", "Ga", "N", "Ga", "N", "Ga", "N", "Al", "N", "Al", "Al", "N", "N", "N", "Ga", "N", "Ga", "N", "Ga", "N", "N", "Al", "Al", "Al", "N", "N", "N", "Ga", "N", "Ga", "Ga", "Rh", "Rh", "Mo", "Rh", "Rh", "Rh", "Rh", "Mo", "Rh", "Rh", "Rh", "Rh", "Rh", "Mo", "Rh", "Mo", "Rh", "Rh", "Rh", "Rh", "Rh", "Rh", "Mo", "Mo", "Rh", "Rh", "Rh", "Rh", "Rh", "Rh", "Mo", "Mo"], "cartesian_positions_angstrom": [[-4.419, 2.015, -14.664], [-6.9, 3.424, -14.636], [-9.142, 4.635, -14.568], [-2.051, 3.328, -14.584], [-9.156, 2.028, -14.499], [-6.75, 0.87, -14.474], [-2.075, 0.766, -14.347], [-4.402, 4.556, -14.168], [-5.816, 2.708, -12.468], [-3.156, 2.27, -12.44], [-0.634, 3.342, -12.396], [-7.664, 4.615, -12.279], [-5.334, 0.381, -12.029], [-0.37, 0.833, -11.733], [-2.778, 4.833, -11.554], [-7.792, 2.638, -10.733], [-8.208, 0.683, -10.557], [-4.576, 3.076, -10.467], [-4.558, 0.163, -10.368], [-1.752, 2.746, -10.324], [-1.568, 0.719, -10.221], [-7.859, 3.21, -8.809], [-7.906, 5.112, -8.749], [-4.694, 3.183, -8.57], [-4.698, 5.083, -8.511], [-1.574, 5.125, -8.492], [-1.581, 3.25, -8.519], [-6.329, 0.573, -7.79], [-6.33, 2.538, -7.782], [-9.386, 2.554, -7.754], [-9.402, 0.593, -7.715], [-3.153, 0.587, -7.644], [-3.147, 2.527, -7.644], [-6.307, 0.008, -5.918], [-6.298, 3.203, -5.954], [-3.145, 0.003, -5.844], [-3.148, 3.219, -5.871], [-9.422, 0.01, -5.893], [-9.424, 3.211, -5.931], [-7.864, 2.55, -4.994], [-7.864, 0.584, -4.994], [-4.718, 2.55, -4.994], [-4.718, 0.584, -4.994], [-1.573, 2.55, -4.994], [-1.573, 0.584, -4.994], [-4.718, 0.012, -3.178], [-4.718, 3.217, -3.178], [-1.573, 0.012, -3.178], [-1.573, 3.217, -3.178], [-7.864, 0.012, -3.178], [-7.864, 3.217, -3.178], [-6.291, 2.55, -2.27], [-6.291, 0.584, -2.27], [-3.145, 2.55, -2.27], [-3.145, 0.584, -2.27], [-9.436, 2.55, -2.27], [-9.436, 0.584, -2.27], [-3.145, 0.012, -0.454], [-3.145, 3.217, -0.454], [-9.436, 0.012, -0.454], [-9.436, 3.217, -0.454], [-6.291, 0.012, -0.454], [-6.291, 3.217, -0.454], [-4.718, 2.55, 0.454], [-4.718, 0.584, 0.454], [-1.573, 2.55, 0.454], [-1.573, 0.584, 0.454], [-7.864, 2.55, 0.454], [-7.864, 0.584, 0.454], [-1.573, 0.012, 2.27], [-1.573, 3.217, 2.27], [-7.864, 0.012, 2.27], [-7.864, 3.217, 2.27], [-4.718, 0.012, 2.27], [-4.718, 3.217, 2.27], [-3.145, 2.55, 3.178], [-3.145, 0.584, 3.178], [-9.436, 2.55, 3.178], [-9.436, 0.584, 3.178], [-6.291, 2.55, 3.178], [-6.291, 0.584, 3.178], [-9.436, 0.012, 4.994], [-9.436, 3.217, 4.994], [-6.291, 0.012, 4.994], [-6.291, 3.217, 4.994], [-3.145, 0.012, 4.994], [-3.145, 3.217, 4.994], [-1.571, 2.551, 5.886], [-1.572, 0.591, 5.892], [-7.861, 2.552, 5.903], [-7.863, 0.587, 5.91], [-4.722, 2.552, 5.899], [-4.72, 0.588, 5.908], [-1.57, 5.115, 7.698], [-1.567, 3.223, 7.698], [-4.721, 5.113, 7.725], [-7.86, 5.112, 7.728], [-4.731, 3.218, 7.722], [-7.855, 3.215, 7.729], [-3.134, 0.598, 8.608], [-3.141, 2.553, 8.583], [-0.01, 0.593, 8.622], [-0.004, 2.55, 8.602], [-6.292, 0.58, 8.656], [-6.291, 2.542, 8.644], [-3.139, 3.255, 10.376], [-0.001, 3.241, 10.413], [-3.121, 5.135, 10.426], [-0.02, 5.125, 10.44], [-6.288, 5.091, 10.484], [-6.292, 3.2, 10.498], [-4.68, 0.599, 11.273], [-7.895, 0.562, 11.298], [-1.588, 2.672, 11.323], [-1.574, 0.696, 11.345], [-4.669, 2.573, 11.354], [-7.888, 2.537, 11.377], [-4.166, 4.838, 13.159], [-8.436, 4.809, 13.215], [-1.553, 0.907, 13.424], [-1.617, 3.568, 13.682], [-6.322, 1.126, 13.694], [-3.885, 2.281, 13.723], [-8.743, 2.237, 13.724], [-6.256, 3.58, 13.778], [-0.674, 4.832, 15.777], [-3.055, 0.911, 15.779], [-5.422, 4.819, 15.85], [-7.802, 3.566, 15.862], [-5.415, 2.248, 15.89], [-7.833, 0.988, 15.824], [-0.759, 2.288, 15.88], [-3.103, 3.528, 15.897], [-8.624, 4.819, 18.076], [-3.89, 2.247, 18.083], [-6.271, 0.99, 18.09], [-1.549, 3.546, 18.074], [-8.618, 2.275, 18.076], [-3.895, 4.814, 18.09], [-1.534, 0.989, 18.041], [-6.236, 3.542, 18.087], [-0.764, 4.812, 20.267], [-5.454, 2.241, 20.326], [-3.109, 1.003, 20.305], [-7.834, 3.56, 20.266], [-0.728, 2.279, 20.289], [-5.467, 4.826, 20.317], [-7.805, 1.027, 20.355], [-3.102, 3.518, 20.38]]}, "structure_relaxed_in_r2scan": {"lattice_angstrom": [[0.0, 5.098, 0.0], [-9.436, 0.0, 0.0], [-1.798, 1.47, 37.067]], "species": ["Mo", "Rh", "Mo", "Rh", "Rh", "Rh", "Rh", "Rh", "Rh", "Rh", "Rh", "Rh", "Mo", "Mo", "Rh", "Ga", "N", "Ga", "N", "Ga", "N", "N", "Al", "N", "Al", "Al", "N", "N", "Ga", "Ga", "N", "N", "Ga", "Al", "N", "Al", "N", "Al", "N", "Ga", "N", "Ga", "N", "Ga", "N", "Al", "N", "Al", "N", "Al", "N", "Ga", "N", "Ga", "N", "Ga", "N", "Al", "N", "Al", "N", "Al", "N", "Ga", "N", "Ga", "N", "Ga", "N", "Al", "N", "Al", "N", "Al", "N", "Ga", "N", "Ga", "N", "Ga", "N", "Al", "N", "Al", "N", "Al", "N", "Ga", "N", "Ga", "N", "Ga", "N", "Al", "N", "Al", "Al", "N", "N", "N", "Ga", "N", "Ga", "N", "Ga", "N", "N", "Al", "Al", "Al", "N", "N", "N", "Ga", "N", "Ga", "Ga", "Rh", "Rh", "Mo", "Rh", "Rh", "Rh", "Rh", "Mo", "Rh", "Rh", "Rh", "Rh", "Rh", "Mo", "Rh", "Mo", "Rh", "Rh", "Rh", "Rh", "Rh", "Rh", "Mo", "Mo", "Rh", "Rh", "Rh", "Rh", "Rh", "Rh", "Mo", "Mo"], "cartesian_positions_angstrom": [[-4.427, 2.029, -14.649], [-6.948, 3.468, -14.595], [-9.168, 4.643, -14.507], [-2.051, 3.354, -14.591], [-9.189, 2.042, -14.53], [-6.769, 0.902, -14.428], [-2.116, 0.797, -14.377], [-4.432, 4.567, -14.176], [-5.808, 2.714, -12.458], [-3.137, 2.28, -12.417], [-0.633, 3.316, -12.41], [-7.65, 4.629, -12.287], [-5.311, 0.39, -12.011], [-0.336, 0.875, -11.731], [-2.733, 4.84, -11.587], [-7.762, 2.644, -10.727], [-8.173, 0.691, -10.545], [-4.568, 3.07, -10.471], [-4.521, 0.154, -10.371], [-1.764, 2.714, -10.33], [-1.525, 0.693, -10.228], [-7.863, 3.218, -8.788], [-7.909, 5.117, -8.752], [-4.698, 3.188, -8.564], [-4.696, 5.087, -8.521], [-1.567, 5.119, -8.503], [-1.585, 3.244, -8.524], [-6.327, 0.579, -7.779], [-6.334, 2.542, -7.784], [-9.387, 2.552, -7.76], [-9.403, 0.596, -7.701], [-3.147, 0.59, -7.643], [-3.147, 2.529, -7.649], [-6.307, 0.008, -5.925], [-6.298, 3.204, -5.944], [-3.145, 0.003, -5.852], [-3.148, 3.218, -5.866], [-9.423, 0.008, -5.896], [-9.426, 3.21, -5.925], [-7.864, 2.55, -4.994], [-7.864, 0.584, -4.994], [-4.718, 2.55, -4.994], [-4.718, 0.584, -4.994], [-1.573, 2.55, -4.994], [-1.573, 0.584, -4.994], [-4.718, 0.012, -3.178], [-4.718, 3.217, -3.178], [-1.573, 0.012, -3.178], [-1.573, 3.217, -3.178], [-7.864, 0.012, -3.178], [-7.864, 3.217, -3.178], [-6.291, 2.55, -2.27], [-6.291, 0.584, -2.27], [-3.145, 2.55, -2.27], [-3.145, 0.584, -2.27], [-9.436, 2.55, -2.27], [-9.436, 0.584, -2.27], [-3.145, 0.012, -0.454], [-3.145, 3.217, -0.454], [-9.436, 0.012, -0.454], [-9.436, 3.217, -0.454], [-6.291, 0.012, -0.454], [-6.291, 3.217, -0.454], [-4.718, 2.55, 0.454], [-4.718, 0.584, 0.454], [-1.573, 2.55, 0.454], [-1.573, 0.584, 0.454], [-7.864, 2.55, 0.454], [-7.864, 0.584, 0.454], [-1.573, 0.012, 2.27], [-1.573, 3.217, 2.27], [-7.864, 0.012, 2.27], [-7.864, 3.217, 2.27], [-4.718, 0.012, 2.27], [-4.718, 3.217, 2.27], [-3.145, 2.55, 3.178], [-3.145, 0.584, 3.178], [-9.436, 2.55, 3.178], [-9.436, 0.584, 3.178], [-6.291, 2.55, 3.178], [-6.291, 0.584, 3.178], [-9.436, 0.012, 4.994], [-9.436, 3.217, 4.994], [-6.291, 0.012, 4.994], [-6.291, 3.217, 4.994], [-3.145, 0.012, 4.994], [-3.145, 3.217, 4.994], [-1.572, 2.55, 5.889], [-1.572, 0.592, 5.884], [-7.861, 2.551, 5.908], [-7.863, 0.587, 5.905], [-4.723, 2.551, 5.904], [-4.72, 0.588, 5.901], [-1.572, 5.115, 7.693], [-1.572, 3.225, 7.691], [-4.726, 5.112, 7.722], [-7.863, 5.11, 7.727], [-4.738, 3.217, 7.72], [-7.857, 3.214, 7.728], [-3.136, 0.604, 8.591], [-3.144, 2.559, 8.587], [-0.014, 0.597, 8.607], [-0.01, 2.554, 8.608], [-6.294, 0.581, 8.645], [-6.296, 2.54, 8.658], [-3.155, 3.263, 10.37], [-0.013, 3.245, 10.403], [-3.137, 5.141, 10.405], [-0.016, 5.126, 10.425], [-6.294, 5.092, 10.482], [-6.304, 3.196, 10.503], [-4.686, 0.603, 11.256], [-7.897, 0.568, 11.281], [-1.604, 2.713, 11.349], [-1.582, 0.709, 11.324], [-4.678, 2.57, 11.382], [-7.913, 2.543, 11.42], [-4.198, 4.845, 13.17], [-8.376, 4.751, 13.179], [-1.521, 0.878, 13.348], [-1.57, 3.536, 13.715], [-6.33, 1.123, 13.732], [-3.856, 2.273, 13.744], [-8.768, 2.166, 13.767], [-6.23, 3.578, 13.787], [-0.652, 4.844, 15.812], [-3.028, 0.913, 15.808], [-5.412, 4.811, 15.878], [-7.776, 3.553, 15.88], [-5.404, 2.239, 15.904], [-7.821, 0.981, 15.856], [-0.738, 2.293, 15.955], [-3.086, 3.541, 15.849], [-8.622, 4.823, 18.109], [-3.888, 2.263, 18.074], [-6.268, 0.996, 18.108], [-1.552, 3.553, 18.107], [-8.615, 2.273, 18.125], [-3.898, 4.818, 18.109], [-1.529, 0.99, 18.055], [-6.233, 3.546, 18.104], [-0.743, 4.816, 20.291], [-5.426, 2.253, 20.348], [-3.09, 1.009, 20.29], [-7.802, 3.564, 20.286], [-0.71, 2.277, 20.315], [-5.454, 4.834, 20.334], [-7.792, 1.026, 20.422], [-3.092, 3.524, 20.397]]}}, {"contact_face": "(10-10)", "contact_strains_percent": [-3.3, -6.7], "area_angstrom2": 64.1, "formula": "Al36Ga40Mo21N76Rh59", "electron_barrier_eV": 2.14, "hole_barrier_eV": 2.05, "interface_energy_J_per_m2": 1.94, "rough_electron_barrier_at_the_opposite_face_eV": 1.57, "k_mesh": [6, 2, 1], "largest_force_eV_per_angstrom": 0.117, "relaxation_settled": true, "thickest_mixed_layer_angstrom": 0.0, "contact_atoms": 80, "contact_atoms_over_3.6_angstrom_from_the_semiconductors": 57, "structure_from_the_learned_potential": {"lattice_angstrom": [[0.0, 5.098, 0.0], [-12.582, 0.0, 0.0], [0.017, 1.606, 43.444]], "species": ["Mo", "Mo", "Mo", "Rh", "Rh", "Rh", "Rh", "Rh", "Rh", "Mo", "Mo", "Mo", "Rh", "Rh", "Ga", "N", "Ga", "Ga", "N", "N", "Ga", "N", "N", "Al", "N", "N", "Al", "Al", "N", "Al", "Ga", "Ga", "N", "N", "N", "Ga", "N", "Ga", "N", "N", "Al", "Al", "Al", "N", "Al", "N", "N", "N", "N", "N", "Ga", "Ga", "Ga", "Ga", "Al", "N", "Al", "N", "Al", "N", "Al", "N", "Ga", "N", "Ga", "N", "Ga", "N", "Ga", "N", "Al", "N", "Al", "N", "Al", "N", "Al", "N", "Ga", "N", "Ga", "N", "Ga", "N", "Ga", "N", "Al", "N", "Al", "N", "Al", "N", "Al", "N", "Ga", "N", "Ga", "N", "Ga", "N", "Ga", "N", "Al", "N", "Al", "N", "Al", "N", "Al", "N", "Ga", "N", "Ga", "N", "Ga", "N", "Ga", "N", "Al", "N", "Al", "N", "Al", "N", "Al", "N", "Ga", "N", "Ga", "N", "Ga", "N", "Ga", "N", "Al", "Al", "N", "N", "Al", "Al", "N", "N", "N", "Ga", "Ga", "N", "N", "Ga", "Ga", "N", "Al", "N", "N", "N", "N", "Al", "Al", "Al", "N", "N", "N", "N", "Ga", "Ga", "Ga", "Ga", "Mo", "Mo", "Mo", "Rh", "Rh", "Rh", "Rh", "Rh", "Rh", "Rh", "Rh", "Rh", "Rh", "Rh", "Rh", "Rh", "Rh", "Rh", "Mo", "Mo", "Mo", "Rh", "Rh", "Rh", "Rh", "Rh", "Rh", "Mo", "Mo", "Mo", "Rh", "Rh", "Rh", "Rh", "Rh", "Rh", "Rh", "Rh", "Rh", "Rh", "Rh", "Rh", "Mo", "Mo", "Mo", "Rh", "Rh", "Rh", "Rh", "Rh", "Rh", "Mo", "Mo", "Mo", "Rh", "Rh", "Rh", "Rh", "Rh", "Rh", "Rh", "Rh", "Rh", "Rh", "Rh", "Rh"], "cartesian_positions_angstrom": [[-12.596, 3.877, -16.887], [-4.214, 3.88, -16.878], [-8.396, 3.881, -16.879], [-12.595, 1.387, -16.349], [-4.252, 1.389, -16.294], [-8.355, 1.393, -16.297], [-6.307, 3.151, -15.426], [-1.889, 3.004, -15.226], [-10.715, 3.006, -15.228], [-6.303, 0.67, -14.586], [-1.619, 0.358, -14.474], [-10.982, 0.364, -14.473], [-4.16, 4.423, -14.39], [-8.439, 4.435, -14.393], [-12.588, 2.85, -13.529], [-12.59, 0.383, -13.293], [-3.225, 2.517, -13.187], [-9.364, 2.522, -13.197], [-2.993, 0.582, -13.102], [-9.604, 0.587, -13.106], [-6.269, 3.028, -13.073], [-6.285, 1.003, -12.828], [-12.584, 3.154, -11.537], [-12.583, 5.055, -11.397], [-3.144, 3.178, -11.364], [-9.438, 3.18, -11.37], [-3.132, 5.07, -11.318], [-9.451, 5.072, -11.322], [-6.29, 3.361, -11.226], [-6.289, 0.132, -11.165], [-1.542, 2.507, -10.507], [-11.04, 2.507, -10.511], [-1.542, 0.544, -10.469], [-11.04, 0.545, -10.471], [-4.667, 0.618, -10.384], [-4.696, 2.574, -10.396], [-7.915, 0.619, -10.388], [-7.886, 2.575, -10.402], [-1.558, 3.19, -8.687], [-11.025, 3.19, -8.69], [-1.557, 5.088, -8.632], [-11.024, 5.088, -8.634], [-4.698, 5.114, -8.572], [-4.708, 3.224, -8.598], [-7.884, 5.114, -8.575], [-7.875, 3.224, -8.602], [0.0, 0.57, -7.725], [-6.292, 0.591, -7.71], [-3.117, 0.58, -7.712], [-9.465, 0.58, -7.714], [0.0, 2.534, -7.732], [-3.12, 2.544, -7.718], [-9.462, 2.544, -7.72], [-6.292, 2.556, -7.7], [-6.29, 0.012, -5.886], [-6.291, 3.218, -5.897], [-3.138, 0.008, -5.891], [-3.14, 3.211, -5.911], [-12.581, 0.006, -5.899], [-12.582, 3.206, -5.922], [-9.443, 0.008, -5.892], [-9.442, 3.211, -5.912], [-7.864, 2.55, -4.994], [-7.864, 0.584, -4.994], [-4.718, 2.55, -4.994], [-4.718, 0.584, -4.994], [-1.573, 2.55, -4.994], [-1.573, 0.584, -4.994], [-11.009, 2.55, -4.994], [-11.009, 0.584, -4.994], [-4.718, 0.012, -3.178], [-4.718, 3.217, -3.178], [-1.573, 0.012, -3.178], [-1.573, 3.217, -3.178], [-11.009, 0.012, -3.178], [-11.009, 3.217, -3.178], [-7.864, 0.012, -3.178], [-7.864, 3.217, -3.178], [-6.291, 2.55, -2.27], [-6.291, 0.584, -2.27], [-3.145, 2.55, -2.27], [-3.145, 0.584, -2.27], [-12.582, 2.55, -2.27], [-12.582, 0.584, -2.27], [-9.436, 2.55, -2.27], [-9.436, 0.584, -2.27], [-3.145, 0.012, -0.454], [-3.145, 3.217, -0.454], [-12.582, 0.012, -0.454], [-12.582, 3.217, -0.454], [-9.436, 0.012, -0.454], [-9.436, 3.217, -0.454], [-6.291, 0.012, -0.454], [-6.291, 3.217, -0.454], [-4.718, 2.55, 0.454], [-4.718, 0.584, 0.454], [-1.573, 2.55, 0.454], [-1.573, 0.584, 0.454], [-11.009, 2.55, 0.454], [-11.009, 0.584, 0.454], [-7.864, 2.55, 0.454], [-7.864, 0.584, 0.454], [-1.573, 0.012, 2.27], [-1.573, 3.217, 2.27], [-11.009, 0.012, 2.27], [-11.009, 3.217, 2.27], [-7.864, 0.012, 2.27], [-7.864, 3.217, 2.27], [-4.718, 0.012, 2.27], [-4.718, 3.217, 2.27], [-3.145, 2.55, 3.178], [-3.145, 0.584, 3.178], [-12.582, 2.55, 3.178], [-12.582, 0.584, 3.178], [-9.436, 2.55, 3.178], [-9.436, 0.584, 3.178], [-6.291, 2.55, 3.178], [-6.291, 0.584, 3.178], [-12.582, 0.012, 4.994], [-12.582, 3.217, 4.994], [-9.436, 0.012, 4.994], [-9.436, 3.217, 4.994], [-6.291, 0.012, 4.994], [-6.291, 3.217, 4.994], [-3.145, 0.012, 4.994], [-3.145, 3.217, 4.994], [-1.575, 2.556, 5.908], [-1.573, 0.587, 5.928], [-11.006, 2.556, 5.908], [-11.01, 0.587, 5.927], [-7.866, 2.549, 5.882], [-7.871, 0.59, 5.883], [-4.716, 2.549, 5.882], [-4.712, 0.59, 5.884], [-4.707, 5.106, 7.676], [-7.873, 5.106, 7.676], [-4.711, 3.218, 7.695], [-7.87, 3.218, 7.695], [-10.998, 5.116, 7.747], [-1.582, 5.116, 7.747], [-11.0, 3.216, 7.748], [-1.581, 3.216, 7.748], [-6.291, 0.59, 8.515], [-6.29, 2.538, 8.57], [0.0, 2.557, 8.626], [-9.411, 0.585, 8.658], [-3.17, 0.585, 8.659], [-3.174, 2.55, 8.635], [-9.407, 2.55, 8.635], [0.0, 0.593, 8.68], [-6.29, 5.098, 10.28], [-6.29, 3.237, 10.352], [0.0, 3.241, 10.463], [-3.214, 3.23, 10.465], [-9.366, 3.231, 10.465], [-9.3, 5.118, 10.48], [-3.278, 5.118, 10.481], [-12.579, 5.131, 10.49], [-7.708, 0.63, 11.312], [-4.873, 0.629, 11.312], [-1.639, 0.618, 11.334], [-10.94, 0.618, 11.334], [-10.98, 2.664, 11.36], [-1.6, 2.664, 11.362], [-4.788, 2.587, 11.426], [-7.791, 2.588, 11.428], [-6.289, 0.554, 13.087], [-1.987, 0.564, 13.288], [-10.592, 0.565, 13.288], [-6.288, 3.138, 13.46], [-10.476, 3.158, 13.631], [-2.101, 3.158, 13.632], [-8.394, 1.855, 14.279], [-4.183, 1.856, 14.278], [-4.188, 4.431, 14.311], [-8.389, 4.43, 14.311], [-12.58, 1.86, 14.37], [-12.58, 4.419, 14.384], [-6.289, 1.891, 15.888], [-6.289, 4.422, 15.905], [-10.475, 1.891, 15.992], [-2.103, 1.891, 15.993], [-10.479, 4.422, 16.009], [-2.1, 4.422, 16.01], [-8.375, 0.608, 16.682], [-12.581, 0.611, 16.746], [-4.204, 0.608, 16.683], [-8.371, 3.157, 16.844], [-12.58, 3.157, 16.888], [-4.207, 3.157, 16.845], [-6.289, 0.604, 18.314], [-10.48, 0.605, 18.38], [-2.098, 0.605, 18.381], [-6.289, 3.156, 18.404], [-10.477, 3.157, 18.436], [-2.102, 3.157, 18.437], [-8.38, 4.443, 19.264], [-12.579, 4.442, 19.29], [-4.197, 4.443, 19.264], [-8.381, 1.867, 19.23], [-12.58, 1.868, 19.262], [-4.197, 1.867, 19.231], [-6.288, 4.448, 20.842], [-10.481, 4.452, 20.87], [-2.095, 4.452, 20.87], [-6.288, 1.863, 20.791], [-10.48, 1.866, 20.822], [-2.097, 1.866, 20.823], [-8.385, 3.154, 21.621], [-12.58, 3.155, 21.637], [-4.192, 3.154, 21.623], [-8.38, 0.629, 21.777], [-12.579, 0.628, 21.806], [-4.196, 0.629, 21.777], [-6.288, 3.079, 23.174], [-10.492, 3.098, 23.209], [-2.083, 3.097, 23.21], [-6.289, 0.584, 23.43], [-10.488, 0.589, 23.446], [-2.089, 0.589, 23.448], [-8.418, 1.87, 24.348], [-12.577, 1.871, 24.388], [-4.159, 1.87, 24.345], [-8.387, 4.371, 24.051], [-12.579, 4.38, 24.122], [-4.189, 4.371, 24.052], [-6.287, 1.665, 25.931], [-10.48, 1.686, 26.124], [-2.095, 1.686, 26.118], [-6.286, 4.138, 25.573], [-10.448, 4.161, 25.648], [-2.126, 4.161, 25.651]]}, "structure_relaxed_in_r2scan": {"lattice_angstrom": [[0.0, 5.098, 0.0], [-12.582, 0.0, 0.0], [0.008, 1.718, 43.542]], "species": ["Mo", "Mo", "Mo", "Rh", "Rh", "Rh", "Rh", "Rh", "Rh", "Mo", "Mo", "Mo", "Rh", "Rh", "Ga", "N", "Ga", "Ga", "N", "N", "Ga", "N", "N", "Al", "N", "N", "Al", "Al", "N", "Al", "Ga", "Ga", "N", "N", "N", "Ga", "N", "Ga", "N", "N", "Al", "Al", "Al", "N", "Al", "N", "N", "N", "N", "N", "Ga", "Ga", "Ga", "Ga", "Al", "N", "Al", "N", "Al", "N", "Al", "N", "Ga", "N", "Ga", "N", "Ga", "N", "Ga", "N", "Al", "N", "Al", "N", "Al", "N", "Al", "N", "Ga", "N", "Ga", "N", "Ga", "N", "Ga", "N", "Al", "N", "Al", "N", "Al", "N", "Al", "N", "Ga", "N", "Ga", "N", "Ga", "N", "Ga", "N", "Al", "N", "Al", "N", "Al", "N", "Al", "N", "Ga", "N", "Ga", "N", "Ga", "N", "Ga", "N", "Al", "N", "Al", "N", "Al", "N", "Al", "N", "Ga", "N", "Ga", "N", "Ga", "N", "Ga", "N", "Al", "Al", "N", "N", "Al", "Al", "N", "N", "N", "Ga", "Ga", "N", "N", "Ga", "Ga", "N", "Al", "N", "N", "N", "N", "Al", "Al", "Al", "N", "N", "N", "N", "Ga", "Ga", "Ga", "Ga", "Mo", "Mo", "Mo", "Rh", "Rh", "Rh", "Rh", "Rh", "Rh", "Rh", "Rh", "Rh", "Rh", "Rh", "Rh", "Rh", "Rh", "Rh", "Mo", "Mo", "Mo", "Rh", "Rh", "Rh", "Rh", "Rh", "Rh", "Mo", "Mo", "Mo", "Rh", "Rh", "Rh", "Rh", "Rh", "Rh", "Rh", "Rh", "Rh", "Rh", "Rh", "Rh", "Mo", "Mo", "Mo", "Rh", "Rh", "Rh", "Rh", "Rh", "Rh", "Mo", "Mo", "Mo", "Rh", "Rh", "Rh", "Rh", "Rh", "Rh", "Rh", "Rh", "Rh", "Rh", "Rh", "Rh"], "cartesian_positions_angstrom": [[-12.588, 3.804, -16.922], [-4.198, 3.789, -16.89], [-8.396, 3.789, -16.892], [-12.588, 1.319, -16.342], [-4.224, 1.324, -16.34], [-8.37, 1.325, -16.341], [-6.298, 3.046, -15.481], [-1.873, 3.032, -15.237], [-10.719, 3.033, -15.238], [-6.297, 0.627, -14.526], [-1.65, 0.347, -14.407], [-10.942, 0.348, -14.408], [-4.21, 4.409, -14.408], [-8.383, 4.411, -14.409], [-12.586, 2.762, -13.533], [-12.586, 0.437, -13.28], [-3.217, 2.564, -13.189], [-9.371, 2.563, -13.191], [-3.026, 0.62, -13.09], [-9.564, 0.621, -13.091], [-6.284, 3.057, -13.1], [-6.293, 1.044, -12.791], [-12.583, 3.158, -11.538], [-12.583, 5.054, -11.404], [-3.137, 3.207, -11.346], [-9.447, 3.206, -11.348], [-3.14, 5.092, -11.316], [-9.445, 5.092, -11.317], [-6.292, 3.374, -11.225], [-6.292, 0.144, -11.167], [-1.54, 2.52, -10.51], [-11.044, 2.52, -10.511], [-1.542, 0.56, -10.466], [-11.043, 0.559, -10.466], [-4.671, 0.637, -10.37], [-4.7, 2.592, -10.41], [-7.914, 0.637, -10.371], [-7.884, 2.592, -10.412], [-1.556, 3.199, -8.679], [-11.027, 3.199, -8.68], [-1.558, 5.097, -8.638], [-11.026, 5.097, -8.639], [-4.7, 5.124, -8.575], [-4.708, 3.233, -8.595], [-7.884, 5.124, -8.575], [-7.875, 3.233, -8.597], [-0.001, 0.577, -7.721], [-6.292, 0.599, -7.702], [-3.116, 0.587, -7.708], [-9.467, 0.587, -7.708], [-0.0, 2.539, -7.732], [-3.121, 2.55, -7.725], [-9.462, 2.55, -7.725], [-6.292, 2.563, -7.705], [-6.291, 0.012, -5.888], [-6.291, 3.218, -5.895], [-3.138, 0.009, -5.893], [-3.14, 3.212, -5.91], [-12.582, 0.007, -5.902], [-12.582, 3.208, -5.917], [-9.444, 0.009, -5.894], [-9.442, 3.212, -5.91], [-7.864, 2.55, -4.994], [-7.864, 0.584, -4.994], [-4.718, 2.55, -4.994], [-4.718, 0.584, -4.994], [-1.573, 2.55, -4.994], [-1.573, 0.584, -4.994], [-11.009, 2.55, -4.994], [-11.009, 0.584, -4.994], [-4.718, 0.012, -3.178], [-4.718, 3.217, -3.178], [-1.573, 0.012, -3.178], [-1.573, 3.217, -3.178], [-11.009, 0.012, -3.178], [-11.009, 3.217, -3.178], [-7.864, 0.012, -3.178], [-7.864, 3.217, -3.178], [-6.291, 2.55, -2.27], [-6.291, 0.584, -2.27], [-3.145, 2.55, -2.27], [-3.145, 0.584, -2.27], [-12.582, 2.55, -2.27], [-12.582, 0.584, -2.27], [-9.436, 2.55, -2.27], [-9.436, 0.584, -2.27], [-3.145, 0.012, -0.454], [-3.145, 3.217, -0.454], [-12.582, 0.012, -0.454], [-12.582, 3.217, -0.454], [-9.436, 0.012, -0.454], [-9.436, 3.217, -0.454], [-6.291, 0.012, -0.454], [-6.291, 3.217, -0.454], [-4.718, 2.55, 0.454], [-4.718, 0.584, 0.454], [-1.573, 2.55, 0.454], [-1.573, 0.584, 0.454], [-11.009, 2.55, 0.454], [-11.009, 0.584, 0.454], [-7.864, 2.55, 0.454], [-7.864, 0.584, 0.454], [-1.573, 0.012, 2.27], [-1.573, 3.217, 2.27], [-11.009, 0.012, 2.27], [-11.009, 3.217, 2.27], [-7.864, 0.012, 2.27], [-7.864, 3.217, 2.27], [-4.718, 0.012, 2.27], [-4.718, 3.217, 2.27], [-3.145, 2.55, 3.178], [-3.145, 0.584, 3.178], [-12.582, 2.55, 3.178], [-12.582, 0.584, 3.178], [-9.436, 2.55, 3.178], [-9.436, 0.584, 3.178], [-6.291, 2.55, 3.178], [-6.291, 0.584, 3.178], [-12.582, 0.012, 4.994], [-12.582, 3.217, 4.994], [-9.436, 0.012, 4.994], [-9.436, 3.217, 4.994], [-6.291, 0.012, 4.994], [-6.291, 3.217, 4.994], [-3.145, 0.012, 4.994], [-3.145, 3.217, 4.994], [-1.575, 2.554, 5.912], [-1.572, 0.587, 5.92], [-11.006, 2.554, 5.912], [-11.009, 0.587, 5.92], [-7.866, 2.546, 5.881], [-7.871, 0.59, 5.873], [-4.715, 2.546, 5.881], [-4.711, 0.59, 5.874], [-4.707, 5.103, 7.673], [-7.874, 5.103, 7.673], [-4.708, 3.216, 7.68], [-7.874, 3.216, 7.68], [-11.001, 5.112, 7.746], [-1.58, 5.112, 7.747], [-11.002, 3.214, 7.74], [-1.58, 3.214, 7.741], [-6.291, 0.592, 8.496], [-6.291, 2.536, 8.558], [0.0, 2.555, 8.631], [-9.415, 0.587, 8.642], [-3.166, 0.587, 8.642], [-3.175, 2.55, 8.632], [-9.407, 2.55, 8.632], [0.0, 0.592, 8.671], [-6.291, 5.099, 10.273], [-6.291, 3.238, 10.321], [0.0, 3.235, 10.456], [-3.218, 3.228, 10.448], [-9.363, 3.229, 10.448], [-9.3, 5.113, 10.47], [-3.281, 5.113, 10.471], [-12.581, 5.123, 10.489], [-7.711, 0.63, 11.282], [-4.87, 0.629, 11.282], [-1.643, 0.614, 11.332], [-10.938, 0.614, 11.332], [-10.972, 2.655, 11.354], [-1.609, 2.655, 11.354], [-4.801, 2.577, 11.415], [-7.78, 2.577, 11.416], [-6.289, 0.572, 13.111], [-1.964, 0.58, 13.288], [-10.616, 0.58, 13.288], [-6.289, 3.16, 13.442], [-10.498, 3.171, 13.63], [-2.08, 3.171, 13.63], [-8.412, 1.877, 14.263], [-4.166, 1.877, 14.263], [-4.18, 4.436, 14.291], [-8.398, 4.436, 14.291], [-12.58, 1.88, 14.385], [-12.58, 4.43, 14.388], [-6.289, 1.897, 15.85], [-6.289, 4.426, 15.869], [-10.47, 1.902, 15.994], [-2.108, 1.902, 15.995], [-10.47, 4.435, 15.998], [-2.108, 4.435, 15.998], [-8.365, 0.615, 16.616], [-12.58, 0.616, 16.711], [-4.213, 0.615, 16.616], [-8.356, 3.167, 16.906], [-12.58, 3.169, 16.942], [-4.222, 3.167, 16.906], [-6.289, 0.615, 18.277], [-10.483, 0.613, 18.371], [-2.095, 0.613, 18.371], [-6.289, 3.164, 18.457], [-10.478, 3.162, 18.47], [-2.1, 3.162, 18.47], [-8.386, 4.454, 19.304], [-12.58, 4.45, 19.333], [-4.192, 4.454, 19.304], [-8.385, 1.875, 19.274], [-12.58, 1.873, 19.312], [-4.193, 1.875, 19.274], [-6.289, 4.462, 20.87], [-10.483, 4.462, 20.902], [-2.094, 4.462, 20.902], [-6.289, 1.872, 20.815], [-10.48, 1.874, 20.855], [-2.097, 1.874, 20.855], [-8.387, 3.166, 21.647], [-12.58, 3.164, 21.672], [-4.19, 3.166, 21.647], [-8.38, 0.643, 21.867], [-12.58, 0.636, 21.894], [-4.198, 0.643, 21.867], [-6.289, 3.076, 23.194], [-10.495, 3.088, 23.247], [-2.082, 3.088, 23.247], [-6.289, 0.565, 23.53], [-10.486, 0.567, 23.567], [-2.092, 0.567, 23.568], [-8.408, 1.85, 24.416], [-12.58, 1.854, 24.458], [-4.169, 1.85, 24.416], [-8.393, 4.351, 24.146], [-12.58, 4.354, 24.223], [-4.184, 4.351, 24.146], [-6.289, 1.669, 26.069], [-10.48, 1.697, 26.198], [-2.098, 1.697, 26.199], [-6.288, 4.144, 25.654], [-10.459, 4.174, 25.759], [-2.12, 4.174, 25.76]]}}], "notes_on_the_results": {"notes": ["the search could add or remove atoms at the chemical potentials given, as if from a reservoir, and the interface energy includes what that gained; had the two crystals been their only source, with pure elements left over or the alloy's proportions shifted, the same cells would give 2.12 J/m², or less if those elements reacted in turn"]}, "run_times": ["structure search with the learned potential PET-MAD, 3 runs (149 to 232 atoms): 780 to 1,269 s each on 16 vCPUs (AMD EPYC).", "r²SCAN relaxation in our DFT code, 2 runs (149 to 232 atoms): 426 to 1,781 s each on 16 vCPUs (Intel Xeon).", "r²SCAN single point in our DFT code (149 atoms): 2,163 s on 16 vCPUs (Intel Xeon).", "r²SCAN single point in our DFT code (232 atoms): 409 s on 16 vCPUs (Intel Xeon)."]}